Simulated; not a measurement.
{"formula": "In3Te4", "space_group": "R-3m", "property": "dilute substitutional solute", "of": {"solute": "Mo"}, "method": {"name": "r²SCAN+rVV10 supercell, relaxed in a fixed cell and corrected for its strain", "program": "dft", "known_error": "In pure non-magnetic metals, plain r²SCAN missed 22 measured heats of solution by 0.13 eV on average and up to 0.5, 32 changes of volume by 0.6 Å³ and up to 3.8, with transition metals' the worst, and 18 bindings with a vacancy by 0.07 eV and up to 0.2, and all three heats at saturation were 0.3 to 0.7 eV too high; no compound was checked."}, "notes": ["One atom of Mo took the place of one of In or Te in a supercell of 49 atoms that repeats every 11.3 Å, and the atoms were relaxed in the fixed cell. Each of four unlike sites was calculated.", "An element's sites are numbered in the order in which the structure lists them.", "The values leave out spin–orbit coupling."], "structure": {"cell": {"a": 4.279, "c": 41.023}, "sites": [["In", "3a", 0, 0, 0], ["In", "6c", 0, 0, 0.4257], ["Te", "6c", 0, 0, 0.1279], ["Te", "6c", 0, 0, 0.2907]], "relaxed_in": "r²SCAN+rVV10", "starting_structure": "a calculated one from the Materials Project"}, "values": {"replaces": "In", "site": ["In", "6c", 0, 0, 0.4257], "heat_of_solution_from_its_element_eV": 0.67, "chemical_potential_of_the_replaced_atom_for_that_heat_from_its_element_eV": -0.52, "heat_of_solution_at_saturation_eV": 0.88, "change_of_volume_Å3_per_solute_atom": -7.1, "solute_moment_μB": 2.1}, "ground_state": {"method": "r²SCAN+rVV10", "program": "dft", "energy_above_hull_meV_per_atom": 23, "magnetic_order": "none"}, "notes_on_the_results": {"notes": ["Its heat of solution on In2 is 0.67 eV, counted from bcc Mo (space group Im-3m). By these energies the host lies above a mixture of other phases, and so can't grow in equilibrium. The conditions that those would set stand in for its growth, with a chemical potential, counted from the element at 0 K, of −0.52 eV for In. The heat would be 0.70 eV on In1, 2.78 eV on Te2 and 3.00 eV on Te1. At saturation the heat on In2 is 0.88 eV, with chemical potentials, counted from the elements at 0 K, of −0.21 eV for Mo and −0.52 eV for In, in equilibrium with solid InTe (structure by analogy), solid In₇Te₁₀ from the Materials Project and solid MoTe₂ from the Materials Project. That heat depends on how stable solid InTe really is, for which only a predicted structure was used. The higher the heat at saturation, the less dissolves. The host lies 23 meV per atom above its competing phases of other formulas, and is taken as level with them for the chemical potentials, which is a convention: setting them by the host and some of those phases could move a heat by many times that much.", "With the Mo on In2, relaxing moves the nearest atoms: 6 Te by 0.10 to 0.27 Å inwards. The Mo ends 0.32 Å off the site, and as nearest neighbours has 6 Te at 2.78 to 2.90 Å. By the cell's stress and the host's bulk modulus, each atom of Mo would shrink the crystal by 7.1 Å³, or 23% of a mean atom's volume. The Mo has a moment of 2.12 μB. A real solute's may fluctuate or be screened, which this calculation can't show, and its size and heat depend on it. The cell has a net moment of 2.75 μB, along the solute's.", "On In1 the Mo would change the volume by +0.3 Å³, has a moment of 2.15 μB, and has 6 Te at 2.82 Å. On Te2 it would change the volume by −0.1 Å³, ends 1.35 Å off the site, has next to no moment, and has 6 In at 2.78 to 2.89 Å and 3 Te at 2.97 Å. On Te1 it would change the volume by +5.0 Å³, ends 1.69 Å off the site, has a moment of 2.00 μB, and has 3 In at 2.75 Å and 3 Te at 2.80 Å.", "No site between the atoms was calculated. Each cell was relaxed again after the Mo had been pushed 0.3 Å off its place, so that no symmetry could hold it. That gained no more than 0.02 eV. A lower form may still have been missed. Zero-point motion and the entropy of vibrations are left out."]}, "run_times": {"this_property": ["Choice of a supercell: 3 s on 16 vCPUs (Intel Xeon).", "r²SCAN+rVV10 single point (7 atoms, 700 k-points): 28 s on 16 vCPUs (AMD EPYC).", "r²SCAN+rVV10 single point, 11 runs: from 28 s (7 atoms, 700 k-points) to 8.8 min (49 atoms, 100 k-points, spin-polarised) on 16 vCPUs (AMD EPYC), summing to 34 min.", "r²SCAN+rVV10 relaxation in a fixed cell, 15 runs (49 atoms, 18 k-points): from 39 s (4 steps) to 6.4 min (19 steps) on 16 vCPUs (AMD EPYC), summing to 40 min.", "Together these used 20 vCPU-hours.", "Its runs, timed or not, include those on the perfect crystal, but not any shared ones behind its elements' energies and its competing phases."]}}